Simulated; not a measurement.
{"formula": "Tl3V5O14", "space_group": "P31m", "property": "electronic permittivity and Born charges", "method": {"name": "HSE06 perturbation theory, with the ions held, on the structure from r²SCAN", "program": "dft", "known_error": "In our tests of HSE06 on 19 crystals without moments, the electronic permittivity was typically 2% from the measured one, and at worst 35% too low."}, "notes": ["The indices and the reflectance, at normal incidence, hold well below the gap and above the vibrations, and the polarisability is by Clausius and Mossotti's relation. A single permittivity is a mean over directions, and the single index and the reflectance follow from the mean electronic permittivity. The principal indices are listed lowest first, and the birefringence is their spread.", "Tensors have x along a and y in the plane of a and b, and a Born tensor is that of the atom at its site's listed position, with a row for each direction of the field. An element's sites are numbered in the structure's order.", "The structure's stability wasn't tested in HSE06.", "The values leave out spin–orbit coupling.", "The remaining notes are on the crystal's structure and ground state.", "In our tests on thirteen oxides of pentavalent V, the gap in r²SCAN was from 13% narrower than the measured one to 30% wider, and more often wider."], "values": {"electronic_permittivity": 4.52, "refractive_index": 2.13, "principal_refractive_indices": [1.943, 2.211, 2.211], "birefringence": 0.268, "reflectance_below_the_gap": 0.13, "electronic_polarisability_Å3_per_formula_unit": 43.6, "electronic_permittivity_tensor": [[4.89, 0, 0], [0, 4.89, 0], [0, 0, 3.78]], "born_charges_e": [{"site": "Tl", "mean": 1.83, "tensor": [[1.63, 0, -0.03], [0, 1.93, 0], [-0.11, 0, 1.92]]}, {"site": "V1", "mean": 4.71, "tensor": [[5.16, 0.36, 0], [-0.36, 5.16, 0], [0, 0, 3.8]]}, {"site": "V2", "mean": 5.86, "tensor": [[7.95, 0, -0.36], [0, 6.74, 0], [-0.09, 0, 2.91]]}, {"site": "O1", "mean": -1.63, "tensor": [[-1.0, 0.01, 0], [-0.01, -1.0, 0], [0, 0, -2.89]]}, {"site": "O2", "mean": -2.81, "tensor": [[-1.9, 0, 0.47], [0, -5.66, 0], [0.47, 0, -0.88]]}, {"site": "O3", "mean": -1.26, "tensor": [[-0.74, 0, 0.8], [0, -0.89, 0], [0.21, 0, -2.15]]}, {"site": "O4", "mean": -2.84, "tensor": [[-5.6, 1.03, -0.18], [1.25, -1.71, -0.01], [-0.31, 0.03, -1.2]]}]}, "structure": {"cell": {"a": 8.685, "c": 5.183}, "sites": [["Tl", "3c", 0.3889, 0, 0], ["V", "2b", "1/3", "2/3", 0.4713], ["V", "3c", 0.7719, 0, 0.4792], ["O", "2b", "1/3", "2/3", 0.7857], ["O", "3c", 0.1676, 0, 0.409], ["O", "3c", 0.7539, 0, 0.7856], ["O", "6d", 0.1688, 0.7072, 0.3558]], "relaxed_in": "r²SCAN", "starting_structure": "a measured one from the Crystallography Open Database"}, "ground_state": {"method": "r²SCAN", "program": "dft", "energy_above_hull_meV_per_atom": 0, "magnetic_order": "none"}, "run_times": {"this_property": ["HSE06 single point (22 atoms, 16 k-points): 25 s on 16 vCPUs (AMD EPYC).", "HSE06 DFPT permittivity and Born charges with their ground state (22 atoms, 16 k-points, further k-points of its own for the field's response): 84 s on 16 vCPUs (AMD EPYC).", "Together these used 29 vCPU-minutes."]}}